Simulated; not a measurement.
{"formula": "Ca2TiSnSi2O10", "space_group": "P-1", "property": "point defect", "of": {"defect": "O vacancy", "site": ["O", "2i", 0.2682, 0.3871, 0.5994]}, "method": {"name": "r²SCAN supercell at one k-point, searched from several starting structures in PBEsol, corrected for its size, and set against HSE06's band edges", "program": "VASP 6.6.1, with our DFT code for the band edges and the permittivity, and pydefect 0.10.1 for the correction", "known_error": "Seven anion vacancies' levels were 0.6 eV from measured ones on average; formation energies were 0.5 eV off for Schottky and Frenkel pairs, nearly all in halides, and a like calculation of neutral oxygen vacancies was 0.8 eV off."}, "notes": ["Charges from +2 to 0 were calculated, in a supercell of 80 atoms whose images lie 10.1 Å apart. There, at one mean-value k-point, away from Γ, VASP relaxed eight defect structures with PBEsol, and then, with r²SCAN, the best at each charge that the defect held. A relaxation stops, often at its first step in the second functional, once it is predicted to gain under 4 meV more in the first or 8 meV in the second, and that gain is counted. One that runs out of steps may have up to 50 meV left. The size correction (after Kumagai and Oba) uses a static permittivity of 11 to 21 by axis. Of three sites it is on the one that is lowest at a charge of +2, by 0.76 and 2.02 eV in PBEsol. Its other charges were started only there, and on another site its levels may differ. Of the five sites that O has, only three were calculated.", "Only the nearest neighbours are listed, so longer bonds may be left out. In such a compound of Ti, HSE06's gap may be too wide as well as too narrow, and the levels' depths err with it. The edges' error also passes into the formation energies of charged states, and of those with a shallow or localised carrier.", "The remaining notes are on the crystal's structure and ground state.", "In a wide-gap oxide of Ti, V, Nb, Ta, Mo or W, the gap in r²SCAN is typically 0 to 15% below the measured edge of absorption, by our tests."], "caution": "Some of these results are doubtful; see the notes after them.", "values": {"host_band_gap_eV": 5.05, "stable_charges": [2, 0], "further_charges_may_be_stable": true, "transition_levels": [{"charges": "+2/0", "above_valence_band_eV": 3.6, "below_conduction_band_eV": 1.45}], "formation_energy_with_fermi_level_at_valence_band_top_eV": {"+2": -4.69, "+1": -0.73, "0": 2.51}, "formation_energy_with_fermi_level_in_mid_gap_eV": 0.36, "growth_for_these_energies": {"favours_the_defect": "most", "chemical_potentials_from_elements_at_0_K_eV": {"O": -2.81}, "in_equilibrium_with": ["elemental Sn", "solid CaSnSiO₅ from the Materials Project", "solid CaSiO₃ from the Materials Project"]}, "opposite_growth": {"chemical_potentials_from_elements_at_0_K_eV": {"O": -1.1}, "in_equilibrium_with": ["O₂ gas at 1000 K and 1 bar"], "adds_to_formation_energy_eV": 1.72}, "capture_of_a_carrier": {"charge_before": 0, "captures": "hole", "zero_phonon_line_eV": 3.24, "relaxation_energy_eV": 1.77, "mean_phonon_energy_meV": 45, "huang_rhys_factor": null, "classical_barrier_to_nonradiative_capture_eV": 0.31, "emission_peak_if_radiative_eV": 1.47, "emission_width_at_300_K_eV": 0.79}}, "structure": {"cell": {"a": 5.462, "b": 5.534, "c": 7.132, "alpha": 104.47, "beta": 103.35, "gamma": 106.02}, "sites": [["Ca", "2i", 0.3334, 0.6666, 0.2245], ["Ti", "1a", 0, 0, 0], ["Sn", "1b", 0, 0, 0.5], ["Si", "2i", 0.3211, 0.6837, 0.7513], ["O", "2i", 0.0799, 0.9243, 0.2405], ["O", "2i", 0.1001, 0.6843, 0.8735], ["O", "2i", 0.2682, 0.3871, 0.5994], ["O", "2i", 0.3222, 0.8879, 0.6206], ["O", "2i", 0.386, 0.2418, 0.0783]], "relaxed_in": "r²SCAN", "starting_structure": "a calculated one from the Materials Project"}, "ground_state": {"method": "r²SCAN", "program": "our DFT code", "energy_above_hull_meV_per_atom": 1, "magnetic_order": "none"}, "notes_on_the_results": {"notes": ["Aligned by the mean electrostatic potential, HSE06's valence-band top lies 0.78 eV below r²SCAN's, and its conduction-band bottom 0.61 eV above r²SCAN's, whose gap is 3.66 eV with the supercell's settings. These values leave out spin–orbit coupling, which hardly changes the ground state's gap. Unless it is said below, a deep level stays put while those edges move, so its depth changes by that edge's shift.", "The level (+2/0) takes more than one electron at once (negative U), and there the charge +1 lies 0.36 eV higher.", "At a charge of +2, one Si atom nearby moves 1.0 Å away from the site, and then has 4 O at 1.61 to 1.72 Å. At a charge of 0, its nearest Si (at first 1.63 Å away) moves about 0.9 Å outwards.", "These energies put the crystal 1 meV per atom above its competing phases of other formulas, which is within the functional's error, so it is taken as level with them, which narrows the chemical potentials' range or fixes them.", "At a charge of 0 the defect can capture a hole from the valence-band top, which frees 3.24 eV. The atoms then move, by 11.0 amu^½ Å in mass-weighted distance, and give 1.77 eV to phonons, so the emission peaks at 1.47 eV. Of that relaxation, 0.37 eV is the correction for the cell's size, mostly for the ions' polarisation beyond it. The motion and its forces are only those within the cell. By the forces that set off that motion, the phonons' mean energy is 45 meV, and so the Huang–Rhys factor is 39. That makes the band 0.67 eV wide at half its height in the cold, and 0.79 eV at 300 K. The two states' parabolas cross 0.31 eV up, which is the classical barrier to capture without light. Any error in HSE06's gap passes into these energies. This capture is at the level (+1/0), 3.24 eV above the valence-band top and 1.80 eV below the conduction-band bottom. That isn't among the levels above, since the state at a charge of +1 misses being stable by 0.36 eV where it comes nearest. In that state, with one unpaired electron and 39% of the atoms' spin on one Sn, one Si atom nearby moves 1.0 Å away from the site, and then has 4 O at 1.61 to 1.72 Å. Stiff modes rule the phonons' mean energy, and far softer ones the atoms' motion, so that Huang–Rhys factor can't be trusted. The hole is taken from its band's edge, though by this method it first traps itself in this crystal, by 1.06 eV, which would lower the zero-phonon line by as much. In our tests in GaN, this method's emission peaks were 0.15 to 0.9 eV too low.", "No run was made at a negative charge, since the search stops where PBEsol shows no level of the defect's own for more electrons, so such a state isn't ruled out.", "A separate search, for the crystal's doping limits, found this defect lower, with a formation energy at the valence-band top of −5.33 eV at a charge of +3, though perhaps on another site. So a stable charge or a level may be missing or wrong here.", "O₂ is taken as no richer than at 1000 K and 1 bar, and all else is at 0 K. With the Fermi level less than 2.34 eV above the valence-band top its energy is below zero, so it would form until it had pushed the Fermi level back."]}, "run_times": {"this_property": ["Our DFT code, r²SCAN single point (16 atoms, 60 k-points): 14 s on 4 vCPUs (Intel Xeon).", "Our DFT code, HSE06 single point with band energies (16 atoms, 36 k-points, bands at 6 k-points): 74 s on 16 vCPUs (AMD EPYC).", "Our DFT code, r²SCAN single point with band energies (16 atoms, 120 k-points, bands at 4 k-points): 10 s on 16 vCPUs (AMD EPYC).", "Our DFT code, r²SCAN DFPT Γ-point phonons, permittivity and Born charges with their ground state (16 atoms, 60 k-points, further k-points of its own for the field's response): 32 s on 16 vCPUs (AMD EPYC).", "pydefect, finite-size charge corrections, 10 runs: 2 to 3 s each on 4 vCPUs (AMD EPYC), summing to 29 s.", "Its runs, timed or not, include those on the perfect crystal, and any on an element, but not those behind its hull of competing phases."]}}